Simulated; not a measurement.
{"what": "The least recoil energy that knocks CuS off a surface, as in sputtering and in the ion step of plasma atomic layer etching", "surface": "bare Cu(111), then modified (added S: 1 in the cell, or 1.5 per nm²)", "kick": "It's given to the group CuS, led by its Cu, with ligands that it shared with its neighbours, along the outward normal. All its atoms get the same velocity, whereas a real collision usually hits one. Of a recoil of the Cu alone, only 66% would be the motion of the group as a whole, so its threshold could be quite different.", "series": "Other records change the material, its ending, the modifier, its coverage, the kicked atoms or the angle.", "method": "Born–Oppenheimer molecular dynamics in plane-wave PAW DFT, with r²SCAN in VASP, a cutoff of 400 eV and no dipole correction. It has a shifted 2×2 mesh, Gaussian smearing of 0.2 eV, whose free energy it follows, and the PAW files Cu and S.", "search": "The kicked atoms are given one common velocity, and the rest start still, at 0 K. Velocity Verlet moves them on VASP's forces, with no thermostat and a time step that keeps each move under about 0.1 Å. As bonds stretch, the electrons are solved again from spin-polarised starts, and a lower state is taken. A trial near the threshold then goes back to about where that state became the lower. The energy that it still gains is added to the outward motion of the kicked atoms and their ligands. A trial ends once the leading atom has turned back, or has come clear, with whatever it carries, by 2.5 Å more than the covalent radii's sum and at least 4 Å, or by 0.8 Å less once it's over the whole slab and pulled by under 0.2 eV/Å. One that does neither in 1.6 ps or 700 steps, or that nears the slab's next image, counts as not leaving. One that is clear counts as leaving if it has energy to spare. That is its kinetic energy along the normal, less the binding that remains and the numerical drift of the total energy, of which a hot molecule, or one with atoms that weren't kicked, is charged only its rise's share. The binding comes from the slab and the fragment calculated apart, each neutral and as it stands. Kicks are tried until one that takes it off and one that doesn't lie within 6%. That assumes that a stronger kick never does less, which can fail where the atom runs into others or can take them with it. Where that seemed likely, a weaker kick was tried too.", "limits": "This is one site and one direction, and counts only the first flight. What leaves is taken to be neutral, and the electrons stay in their lowest state that was found. Their total spin is free to change, which a real flight may be too quick for, and would then cost more. There are no vibrations, which would spread the threshold, and no spin–orbit coupling, which would lower it for a heavy open-shell atom. It isn't the ion energy at which sputtering begins, since an ion passes on only part of its energy, and that has to be turned outwards.", "check_against_measurements": "Three thresholds in r²SCAN were checked against electron-beam damage. A threshold's largest part is the energy to free an atom, which was checked by 24 elements' cohesive energies, without zero-point or spin–orbit terms. In r²SCAN those are a mean of 0.36 eV (6%) off, and the differences between elements 0.51 eV (25%), of which 94% have the right sign. The three thresholds meet the marks that were set beforehand, but those differences miss theirs, of 20%, so a comparison between elemental solids is rough. Cu's own cohesive energy is 3.86 eV, 10.7% over the measured one (Kittel, 2005). Its bonds to other elements weren't checked.", "slab": "Cu₆₀S, over 66 Å². The slab was cut from the bulk crystal, with 5 atomic layers. The lowest 2 are held at the bulk's places. The modified layer is the lowest, in r²SCAN+rVV10 in our DFT code, of those that learned potentials proposed after 6,659 trial structures. A plasma leaves a layer that is less ordered, and often thicker. Its lattice is r²SCAN+rVV10's, from our DFT code. Its free atoms were relaxed in r²SCAN in VASP, to a largest force of 0.03 eV/Å.", "threshold_in_r²SCAN": {"eV": 8.75, "between_eV": [8.719, 9.019], "found": "where the spare energy vanishes, by interpolation", "the_Cu_leaves_just_above_it_as": "CuS", "ratio_to_the_frozen_removal_energy": 1.4}, "the_kicked_atoms": {"about": "In r²SCAN, before the kick. Bonds are judged by distance, up to 1.25 times the covalent radii's sum, but none is counted between a compound's cations, and only one for an H on a non-metal. Bader's charges scatter by about 0.1 e between like atoms.", "kicked_mass_Da": 95.6, "depth_of_the_Cu_under_the_highest_atom_Å": 1.6, "bonds_to_the_rest_Å": {"Cu–Cu": [2.48, 2.48, 2.5, 2.53, 2.53, 2.57, 2.57, 2.65, 2.65], "S–Cu": [2.21, 2.21]}, "bonds_within_the_group_Å": {"Cu–S": [2.22]}, "Bader_charges_e": {"the_kicked_Cu": 0.13, "the_whole_group": -0.47, "mean_of_the_atoms_that_hold_it": {"Cu": 0.03}}}, "frozen_removal_energy": {"about": "The energy to take the kicked atoms far away with every atom frozen, theirs and the slab's, as single points on the r²SCAN structure. The slab and the free atoms are each neutral, and each the lowest that a few starting spins led to. The other methods start from r²SCAN's electronic states, and only rVV10 has long-range dispersion. Nothing relaxes, so it's more than a desorption energy.", "eV": {"r²SCAN": 6.23, "r²SCAN+rVV10": 6.64, "PBEsol": 6.58, "RPBE": 4.62}, "the_methods": "agree that it costs energy", "spread_eV": 2.02, "spread_%_of_r²SCAN's": 32.4, "moments_in_r²SCAN_μB": {"free CuS": 1, "the slab that is left": 0.0}}, "trials_in_r²SCAN": [{"kick_eV": 7.411, "outcome": "the Cu turned back, while still moving fast sideways", "kicked_atoms_that_the_Cu_left_behind": ["S"], "after_fs": 253, "steps_calculated": 76, "highest_rise_of_the_group's_centre_Å": 3.3, "gained_by_changes_of_spin_state_eV": 0.01, "drift_of_the_total_energy_%_of_the_kick": 0.7}, {"kick_eV": 8.502, "outcome": "Cu comes clear, but would fall back", "kicked_atoms_that_the_Cu_left_behind": ["S"], "after_fs": 239, "steps_calculated": 77, "highest_rise_of_the_group's_centre_Å": 5.95, "drift_of_the_total_energy_%_of_the_kick": 1.1}, {"kick_eV": 8.719, "outcome": "CuS comes clear, but would fall back", "after_fs": 243, "steps_calculated": 80, "highest_rise_of_the_group's_centre_Å": 4.64, "kinetic_energy_along_the_normal_eV": 0.12, "binding_that_remains_eV": 0.16, "spare_eV": -0.1, "gained_by_changes_of_spin_state_eV": 0.01, "drift_of_the_total_energy_%_of_the_kick": 1.2}, {"kick_eV": 9.019, "outcome": "CuS leaves", "after_fs": 192, "steps_calculated": 69, "highest_rise_of_the_group's_centre_Å": 4.77, "kinetic_energy_along_the_normal_eV": 1.22, "binding_that_remains_eV": 0.15, "spare_eV": 1.01, "gained_by_changes_of_spin_state_eV": 0.01, "drift_of_the_total_energy_%_of_the_kick": 0.9}], "the_slowest_flight_that_left": {"about": "In r²SCAN, after the kick of 9.019 eV. The rise, the kinetic energy and the pull are along the normal, for the centre of mass of the kicked atoms with any ligands that hung on them, less any that have broken away. Their moment is that within the PAW spheres, which hold only part of it.", "columns": ["fs", "rise_Å", "kinetic_energy_eV", "the_cell's_potential_energy_eV", "pull_back_eV_per_Å", "moment_μB"], "rows": [[13.61, 0.57, 7.99, 0.98, 2.57, 0.0], [26.54, 1.06, 6.61, 2.11, 2.93, 0.0], [39.99, 1.53, 5.34, 3.18, 2.61, 0.0], [57.45, 2.06, 4.02, 4.35, 2.14, 0.0], [74.33, 2.52, 3.14, 5.18, 1.89, 0.0], [95.02, 3.0, 2.46, 5.87, 1.1, 0.38], [118.97, 3.51, 1.94, 5.91, 0.83, 0.37], [146.37, 4.02, 1.55, 5.98, 0.63, 0.4], [176.28, 4.52, 1.29, 6.42, 0.23, 0.5]], "hardest_pull_eV_per_Å": 2.93, "at_a_rise_of_Å": 1.06, "as_CuS_comes_clear": {"angle_from_the_normal_deg": 8, "kinetic_energy_of_its_sideways_motion_eV": 0.02, "kinetic_energy_of_its_rotation_and_vibration_eV": 1.19, "kinetic_energy_of_the_slab_eV": 0.27, "largest_move_of_an_atom_of_the_slab_Å": 0.22}}, "tests_of_the_method": {"The frozen removal energy in r²SCAN on a shifted 4×4 mesh": {"eV": 6.29, "difference_eV": 0.07, "difference_%": 1.1}}, "structure": {"about": "In Å, with atoms counted from 0.", "cell": [[8.721, 0.0, 0.0], [-4.36, 7.553, 0.0], [0.0, 0.0, 23.8]], "symbols": ["Cu", "Cu", "Cu", "Cu", "Cu", "Cu", "Cu", "Cu", "Cu", "Cu", "Cu", "Cu", "Cu", "Cu", "Cu", "Cu", "Cu", "Cu", "Cu", "Cu", "Cu", "Cu", "Cu", "Cu", "Cu", "Cu", "Cu", "Cu", "Cu", "Cu", "Cu", "Cu", "Cu", "Cu", "Cu", "Cu", "Cu", "Cu", "Cu", "Cu", "Cu", "Cu", "Cu", "Cu", "Cu", "Cu", "Cu", "Cu", "Cu", "Cu", "Cu", "Cu", "Cu", "Cu", "Cu", "Cu", "Cu", "Cu", "Cu", "Cu", "S"], "positions": [[-1.454, 2.518, 2.0], [-1.454, 5.035, 2.0], [-3.634, 6.294, 2.0], [0.727, 1.259, 2.0], [0.727, 3.776, 2.0], [2.907, 0.0, 2.0], [2.907, 2.518, 2.0], [2.907, 5.035, 2.0], [0.727, 6.294, 2.0], [5.087, 1.259, 2.0], [5.087, 3.776, 2.0], [7.267, 0.0, 2.0], [-0.727, 1.259, 4.056], [-0.727, 3.776, 4.056], [-2.907, 5.035, 4.056], [1.454, 0.0, 4.056], [1.454, 2.518, 4.056], [-0.727, 6.294, 4.056], [3.634, 1.259, 4.056], [3.634, 3.776, 4.056], [1.454, 5.035, 4.056], [5.814, 0.0, 4.056], [5.814, 2.518, 4.056], [3.634, 6.294, 4.056], [0.003, 0.005, 6.128], [0.001, 2.517, 6.129], [-2.187, 3.776, 6.13], [-2.179, 6.294, 6.129], [2.179, 1.26, 6.129], [0.005, 5.03, 6.126], [4.364, -0.006, 6.13], [4.354, 2.519, 6.126], [2.179, 3.774, 6.136], [2.179, 6.289, 6.127], [6.541, 1.26, 6.129], [4.357, 5.031, 6.127], [-3.638, 6.286, 8.157], [0.734, 1.272, 8.211], [-1.445, 2.523, 8.179], [-1.446, 5.033, 8.167], [2.908, 0.01, 8.179], [0.737, 3.775, 8.213], [0.733, 6.278, 8.211], [5.082, 1.265, 8.167], [2.901, 2.526, 8.213], [2.901, 5.025, 8.21], [7.263, -0.007, 8.157], [5.071, 3.774, 8.211], [-2.891, 5.037, 10.211], [1.449, -0.026, 10.211], [-0.747, 1.242, 10.211], [-0.74, 3.776, 10.217], [-0.742, 6.301, 10.215], [1.413, 2.448, 10.311], [1.413, 5.097, 10.318], [5.808, 0.015, 10.211], [3.64, 1.247, 10.217], [3.708, 3.772, 10.318], [3.639, 6.303, 10.211], [5.827, 2.508, 10.215], [2.177, 3.772, 11.915]], "held_atoms": [0, 1, 2, 3, 4, 5, 6, 7, 8, 9, 10, 11, 12, 13, 14, 15, 16, 17, 18, 19, 20, 21, 22, 23], "kicked_atoms": [53, 60], "direction_of_the_kick": [0, 0, 1], "moves_of_over_0.2_Å_by_the_end_of_the_trial_at_9.019_eV": {"Cu 45": [-0.01, -0.01, 0.22], "Cu 53": [0.26, 0.46, 6.01], "Cu 58": [-0.02, -0.03, 0.22], "S 60": [-0.13, -0.23, 2.31]}}, "run_times": ["r²SCAN relaxation in VASP (61 atoms): 1,314 s on 32 vCPUs (AMD EPYC).", "single point in VASP (r²SCAN), 7 runs (59 to 61 atoms): 354 to 1,345 s each on 32 vCPUs (AMD EPYC, Intel Xeon).", "single points of a free atom or molecule in VASP, in several spin states (r²SCAN), 4 runs (1 to 2 atoms): 79 to 164 s each on 16 vCPUs (AMD EPYC, Intel Xeon).", "a leg of a r²SCAN trajectory in VASP, 12 runs (61 atoms): 1,821 to 6,529 s each on 32 vCPUs (AMD EPYC, Intel Xeon).", "single points in VASP (r²SCAN, r²SCAN+rVV10, PBEsol, RPBE), 2 runs (59 to 61 atoms): 409 to 541 s each on 32 vCPUs (Intel Xeon).", "single points of a free atom or molecule in VASP, in several spin states (r²SCAN, r²SCAN+rVV10, PBEsol, RPBE) (2 atoms): 126 s on 16 vCPUs (AMD EPYC).", "r²SCAN single point in VASP, with Bader's charges by critic2 (61 atoms): 257 s on 32 vCPUs (AMD EPYC)."]}